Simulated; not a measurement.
{"material": "Al0.67Sc0.33N with Si on 18.8% of the cation sites and compensating vacancies on 6.25% of the cation sites, stress-free", "series": ["Wurtzites with 9 Si on cation sites and 3 cation vacancies, in a cell of 48 formula units, stress-free: the host changes", "Al0.67Sc0.33N with 9 X on cation sites and 3 cation vacancies, in a cell of 48 formula units, stress-free: the element X changes", "Al0.67Sc0.33N with 3n Si on cation sites and n cation vacancies, in a cell of 48 formula units, stress-free: the number n changes"], "method": "Plane-wave PAW DFT in our DFT code, with static nuclei, in a neutral periodic cell of 48 formula units, Al20Sc16Si9N48. Structures were searched with the learned potential PET-MAD, which also proposed the steps, and relaxed on r²SCAN+rVV10's forces at the k-point (¼, ¼, ¼). Values in r²SCAN, PBEsol and LDA are each relaxed again in that functional, on its own lattice, and HSE06's are single points on the r²SCAN+rVV10 structures. Energies, gaps and charges are taken on four k-points that include Γ, after a search for lower electronic states, which also tries spin in the main method, and in the others if the gap is narrow. A gap is between the last filled and the first empty level there, a defect's included. The smooth cutoff is centred at 570 eV, or 510 eV in HSE06. The cell's size and c/a are free, and it keeps its hexagonal or cubic shape. The cations are in one fixed quasi-random arrangement. Coordinations are Hoppe's effective ones, with their weighted bond lengths. PET-MAD tried each compensating vacancy or guest anion on each site in turn, separately in each stress-free phase. The layered structure is the wurtzite's own cell, relaxed with each column's mean buckling held at zero, so it needn't be a minimum. Rock salt and zinc blende have a quasi-random arrangement of their own. Two cells' levels are lined up by the mean electrostatic potential at their N atoms. There is no vibrational, surface or interface energy.", "known_errors": ["The checks against measurements give mean differences, for r²SCAN+rVV10 unless another method is named. Our marks were set beforehand. A value's is in brackets, and changes between compositions or stresses have to be within 50% of their size, with 80% going the right way.", "The lattice constant a, against AlScN and GaScN films: 0.8% off on 13 values (mark 1%); the changes are 31% off; 9 of 9 go the right way. This met our marks.", "The ratio c/a, against AlScN, AlBN, GaScN and ZnMgO films: 0.9% off on 20 values (mark 1.5%); the changes are 33% off; 12 of 12 go the right way. This met our marks.", "The HSE06 gap, against AlScN, AlBN, AlYN and ZnMgO films: 12% off on 13 values (mark 10%); the changes are 39% off; 7 of 8 go the right way. This missed our marks.", "The dopant's share past which rock salt is lower than wurtzite, against where it first appears in films: 33% off on 4 values (mark 25%). This missed our marks. It's 49% against 35 to 40% in AlScN, 37% against 58% in ZnMgO, and 19% against 30% in AlCrN.", "Other dopants weren't checked, nor the effects of vacancies or strain.", "VASP's r²SCAN+rVV10 differs by 1% on 7 energies (of 339 meV per formula unit on average).", "In undoped crystals, on 33 energies (of 350 meV per formula unit on average), the differences from the RPA are 3% for r²SCAN+rVV10, 5% for r²SCAN, 9% for PBEsol, 6% for LDA and 4% for HSE06.", "A doped cell's stress-free phases are searched twice, the second time harder. So a lower form may remain.", "Another quasi-random arrangement of the dopants changed 36 energies between phases by 5% on average, and 27 meV per formula unit at most."], "energy_over_the_wurtzite_phase_meV_per_formula_unit": {"layered hexagonal (held flat)": {"r²SCAN+rVV10": 115.0, "r²SCAN": 124.4, "HSE06": 112.3, "methods_agree_on_the_sign": "yes among these, but the wurtzite phase isn't kept in PBEsol and LDA"}, "rock salt": {"r²SCAN+rVV10": 163.4, "r²SCAN": 203.2, "HSE06": 176.9, "methods_agree_on_the_sign": "yes among these, but the wurtzite phase isn't kept in PBEsol and LDA"}, "zinc blende": {"r²SCAN+rVV10": 91.2, "r²SCAN": 90.1, "HSE06": 95.1, "methods_agree_on_the_sign": "yes among these, but the wurtzite phase isn't kept in PBEsol and LDA"}}, "lowest_of_these": {"r²SCAN+rVV10": "wurtzite", "r²SCAN": "wurtzite", "HSE06": "wurtzite"}, "changes": {"from": "AlN with Sc on 33.3% of the cation sites, stress-free", "the layered hexagonal (held flat) phase's energy over the wurtzite phase's, in meV per formula unit": {"r²SCAN+rVV10": 39.4, "r²SCAN": 38.1, "HSE06": 38.2, "methods_agree_on_the_sign": "yes among these, but the wurtzite phase isn't kept in PBEsol and LDA"}, "the rock salt phase's energy over the wurtzite phase's, in meV per formula unit": {"r²SCAN+rVV10": 61.5, "r²SCAN": 55.8, "HSE06": 67.9, "methods_agree_on_the_sign": "yes among these, but the wurtzite phase isn't kept in PBEsol and LDA"}, "the zinc blende phase's energy over the wurtzite phase's, in meV per formula unit": {"r²SCAN+rVV10": -12.4, "r²SCAN": -12.0, "HSE06": -11.8, "methods_agree_on_the_sign": "yes among these, but the wurtzite phase isn't kept in PBEsol and LDA"}, "the wurtzite phase's gap, in eV": {"r²SCAN+rVV10": -1.3, "r²SCAN": -1.3, "HSE06": -1.36, "methods_agree_on_the_sign": "yes among these, but the wurtzite phase isn't kept in PBEsol and LDA"}, "the wurtzite phase's last filled and first empty levels, in eV": {"HSE06": [1.17, -0.19]}}, "phases": {"wurtzite": {"search": "PET-MAD relaxed 247 starts, of which 202 kept this phase, and r²SCAN+rVV10 refined 6.", "r²SCAN+rVV10": {"a_A": 3.262, "c_A": 4.877, "c_over_a": 1.495, "mean_u": 0.4048, "least_and_most_buckling_of_a_column_A": [0.05, 0.67], "volume_per_cation_site_A3": 22.47, "by_element": {"Al": {"coordination": 3.9, "bond_A": 1.897, "bader_charge_e": 2.49}, "Sc": {"coordination": 4.0, "bond_A": 2.081, "bader_charge_e": 1.88}, "Si": {"coordination": 3.9, "bond_A": 1.767, "bader_charge_e": 3.15}, "N": {"coordination": 3.3, "bond_A": 1.892, "bader_charge_e": -2.26}}}, "r²SCAN": {"a_A": 3.265, "c_A": 4.898}, "gap_eV": {"r²SCAN+rVV10": 2.4, "r²SCAN": 2.45, "HSE06": 3.22}, "lowest_sites_found": [{"what": "cation vacancy", "bonded_sites": ["N", "N", "N", "N"], "nearest_dopant_A": 3.1, "nearest_vacancy_A": 5.5}, {"what": "cation vacancy", "bonded_sites": ["N", "N", "N", "N"], "nearest_dopant_A": 3.1, "nearest_vacancy_A": 5.5}, {"what": "cation vacancy", "bonded_sites": ["N", "N", "N", "N"], "nearest_dopant_A": 3.1, "nearest_vacancy_A": 5.5}]}, "layered hexagonal (held flat)": {"r²SCAN+rVV10": {"a_A": 3.385, "c_A": 4.318, "c_over_a": 1.276, "mean_u": 0.5, "least_and_most_buckling_of_a_column_A": [0.0, 0.0], "volume_per_cation_site_A3": 21.42, "by_element": {"Al": {"coordination": 4.3, "bond_A": 1.952, "bader_charge_e": 2.51}, "Sc": {"coordination": 4.6, "bond_A": 2.095, "bader_charge_e": 1.88}, "Si": {"coordination": 3.8, "bond_A": 1.8, "bader_charge_e": 3.12}, "N": {"coordination": 3.8, "bond_A": 1.946, "bader_charge_e": -2.26}}}, "r²SCAN": {"a_A": 3.389, "c_A": 4.328}, "PBEsol": {"a_A": 3.394, "c_A": 4.291}, "LDA": {"a_A": 3.369, "c_A": 4.251}, "gap_eV": {"r²SCAN+rVV10": 1.72, "r²SCAN": 1.73, "PBEsol": 1.37, "LDA": 1.31, "HSE06": 2.54}, "last_filled_and_first_empty_levels'_shifts_from_the_wurtzite_phase_eV": {"HSE06": [0.4, -0.29]}}, "rock salt": {"search": "PET-MAD relaxed 219 starts, of which 219 kept this phase, and r²SCAN+rVV10 refined 10.", "r²SCAN+rVV10": {"a_A": 4.213, "volume_per_cation_site_A3": 18.69, "by_element": {"Al": {"coordination": 5.6, "bond_A": 2.042, "bader_charge_e": 2.52}, "Sc": {"coordination": 5.6, "bond_A": 2.166, "bader_charge_e": 1.9}, "Si": {"coordination": 4.4, "bond_A": 1.846, "bader_charge_e": 3.09}, "N": {"coordination": 4.6, "bond_A": 2.016, "bader_charge_e": -2.26}}}, "r²SCAN": {"a_A": 4.224}, "PBEsol": {"a_A": 4.189}, "LDA": {"a_A": 4.154}, "gap_eV": {"r²SCAN+rVV10": 1.82, "r²SCAN": 1.88, "PBEsol": 1.34, "LDA": 1.27, "HSE06": 2.7}, "last_filled_and_first_empty_levels'_shifts_from_the_wurtzite_phase_eV": {"HSE06": [0.02, -0.5]}, "lowest_sites_found": [{"what": "cation vacancy", "bonded_sites": ["N", "N", "N", "N", "N", "N"], "nearest_dopant_A": 3.0, "nearest_vacancy_A": 3.0}, {"what": "cation vacancy", "bonded_sites": ["N", "N", "N", "N", "N", "N"], "nearest_dopant_A": 3.0, "nearest_vacancy_A": 3.0}, {"what": "cation vacancy", "bonded_sites": ["N", "N", "N", "N", "N", "N"], "nearest_dopant_A": 3.0, "nearest_vacancy_A": 3.0}]}, "zinc blende": {"search": "PET-MAD relaxed 211 starts, of which 209 kept this phase, and r²SCAN+rVV10 refined 2.", "r²SCAN+rVV10": {"a_A": 4.491, "volume_per_cation_site_A3": 22.64, "by_element": {"Al": {"coordination": 3.9, "bond_A": 1.891, "bader_charge_e": 2.49}, "Sc": {"coordination": 4.0, "bond_A": 2.09, "bader_charge_e": 1.87}, "Si": {"coordination": 3.9, "bond_A": 1.765, "bader_charge_e": 3.14}, "N": {"coordination": 3.2, "bond_A": 1.884, "bader_charge_e": -2.25}}}, "r²SCAN": {"a_A": 4.499}, "PBEsol": {"a_A": 4.493}, "LDA": {"a_A": 4.456}, "gap_eV": {"r²SCAN+rVV10": 2.06, "r²SCAN": 2.09, "PBEsol": 1.67, "LDA": 1.65, "HSE06": 2.8}, "last_filled_and_first_empty_levels'_shifts_from_the_wurtzite_phase_eV": {"HSE06": [0.04, -0.39]}, "lowest_sites_found": [{"what": "cation vacancy", "bonded_sites": ["N", "N", "N", "N"], "nearest_dopant_A": 3.2, "nearest_vacancy_A": 3.2}, {"what": "cation vacancy", "bonded_sites": ["N", "N", "N", "N"], "nearest_dopant_A": 3.2, "nearest_vacancy_A": 3.2}, {"what": "cation vacancy", "bonded_sites": ["N", "N", "N", "N"], "nearest_dopant_A": 3.2, "nearest_vacancy_A": 4.5}]}}, "r²SCAN+rVV10_structure_of_the_wurtzite_phase": {"cell_A": [[9.785, 0.0, 0.0], [0.0, 11.299, 0.0], [0.0, 0.0, 9.753]], "fractional_positions": {"Al": "0.0030 0.0141 0.0031; 0.1695 0.2418 0.0029; 0.0002 0.1640 0.2583; 0.9964 0.0088 0.5186; 0.9962 0.1729 0.7565; 0.1564 0.9257 0.2586; 0.9947 0.6559 0.7433; 0.1607 0.9215 0.7561; 0.3331 0.1710 0.2777; 0.5050 0.4058 0.2751; 0.3409 0.4977 0.0073; 0.5042 0.7439 0.9973; 0.5181 0.9203 0.2610; 0.5212 0.7504 0.5050; 0.5143 0.9109 0.7461; 0.8327 0.2453 0.0052; 0.6685 0.1603 0.2661; 0.8275 0.2483 0.5025; 0.8374 0.9232 0.2511; 0.6827 0.5043 0.5029", "Sc": "0.1581 0.4113 0.2401; 0.9922 0.4985 0.9844; 0.1568 0.7550 0.9986; 0.1532 0.7563 0.4931; 0.3421 0.9975 0.0041; 0.4987 0.2541 0.9807; 0.3357 0.9907 0.4852; 0.3289 0.1573 0.7179; 0.4980 0.4125 0.7053; 0.3394 0.6750 0.2418; 0.3177 0.5010 0.4816; 0.3318 0.6702 0.7437; 0.6785 0.9983 0.9874; 0.8332 0.4144 0.2538; 0.8336 0.7625 0.9767; 0.6774 0.6660 0.2428", "Si": "0.1494 0.2533 0.5063; 0.1553 0.4132 0.7600; 0.9887 0.6791 0.2623; 0.6808 0.9992 0.5170; 0.6672 0.1678 0.7524; 0.8288 0.4123 0.7567; 0.6511 0.4931 0.9972; 0.8293 0.7526 0.5142; 0.6781 0.6560 0.7517", "N": "0.9995 0.0064 0.2024; 0.1681 0.2307 0.1942; 0.9990 0.1749 0.4549; 0.1617 0.3904 0.4381; 0.0328 0.0263 0.6989; 0.1426 0.2713 0.6913; 0.9996 0.1805 0.9478; 0.1827 0.4072 0.9465; 0.9936 0.5345 0.1963; 0.1445 0.7558 0.2215; 0.9689 0.6867 0.4399; 0.1442 0.9274 0.4469; 0.9911 0.4802 0.7450; 0.1480 0.7537 0.7105; 0.9963 0.6653 0.9321; 0.1601 0.9295 0.9529; 0.3411 0.9967 0.2334; 0.5015 0.2443 0.2162; 0.2944 0.1679 0.4753; 0.5109 0.4430 0.4685; 0.3410 0.9689 0.7019; 0.5159 0.2413 0.7340; 0.3220 0.1659 0.9364; 0.5015 0.4350 0.9357; 0.3462 0.4918 0.2087; 0.5140 0.7651 0.1891; 0.3497 0.6886 0.4591; 0.5399 0.9123 0.4571; 0.2940 0.4928 0.6993; 0.5356 0.7379 0.6989; 0.3398 0.6615 0.9671; 0.5105 0.8960 0.9351; 0.6718 0.0009 0.2027; 0.8352 0.2373 0.1949; 0.7014 0.1366 0.4502; 0.8099 0.4010 0.4486; 0.6546 0.0206 0.6941; 0.8212 0.2577 0.7034; 0.6833 0.1715 0.9307; 0.7987 0.4109 0.9404; 0.6506 0.4904 0.1757; 0.8510 0.7610 0.1965; 0.6841 0.6723 0.4546; 0.8289 0.9100 0.4678; 0.6937 0.5049 0.6991; 0.8270 0.7222 0.6931; 0.6592 0.6444 0.9361; 0.8554 0.9296 0.9591"}}, "notes_on_the_results": {"doubts": ["In PBEsol, the wurtzite phase had 1 of its 24 columns turn over. It ended with a mean buckling of 0.41 Å, 2 columns flat, and its atoms 0.20 Å rms sideways from their sites.", "In LDA, the wurtzite phase had 1 of its 24 columns turn over. It ended with a mean buckling of 0.4 Å, 2 columns flat, and its atoms 0.20 Å rms sideways from their sites."]}, "run_times": ["one phase's search with PET-MAD, and its r²SCAN+rVV10 relaxations in our DFT code, 6 runs (93 atoms): 562 to 3,519 s each on 8 vCPUs (AMD EPYC, Intel Xeon).", "one route's r²SCAN+rVV10 relaxations and elastic bands in our DFT code, with starts and steps from PET-MAD (93 atoms): 995 s on 8 vCPUs (Intel Xeon).", "r²SCAN+rVV10 single points in our DFT code, with a search for lower electronic states and Bader charges (93 atoms): 597 s on 8 vCPUs (Intel Xeon).", "the phases, bands and saddle relaxed again in r²SCAN, in our DFT code, with steps from PET-MAD (93 atoms): 184 s on 8 vCPUs (Intel Xeon).", "r²SCAN single points in our DFT code, with a search for lower electronic states (93 atoms): 296 s on 8 vCPUs (Intel Xeon).", "the phases, bands and saddle relaxed again in PBEsol, in our DFT code, with steps from PET-MAD (93 atoms): 213 s on 8 vCPUs (Intel Xeon).", "PBEsol single points in our DFT code, with a search for lower electronic states (93 atoms): 118 s on 8 vCPUs (Intel Xeon).", "the phases, bands and saddle relaxed again in LDA, in our DFT code, with steps from PET-MAD (93 atoms): 200 s on 8 vCPUs (Intel Xeon).", "LDA single points in our DFT code, with a search for lower electronic states (93 atoms): 33 s on 8 vCPUs (AMD EPYC).", "HSE06 single points in our DFT code, with a search for lower electronic states (93 atoms): 699 s on 16 vCPUs (AMD EPYC)."]}